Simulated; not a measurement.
{"formula": "EuAu2Si2", "space_group": "I4/mmm", "property": "surface energy and work function", "of": {"face": "(0 0 1)", "termination": "half a plane of Eu, with Si at 1.17 Å beneath it as cut"}, "method": {"name": "r²SCAN on a slab", "program": "dft", "known_error": "In our r²SCAN tests on four faces of Fe and Ni, work functions were 0.25 to 1.0 eV too low, and Fe's mean surface energy matched measurement; other magnets' are untested."}, "notes": ["The slab was started in the crystal's magnetic order, and no other was tried at the face.", "The surface stress is rough: in our test on one face of a metal, it went from 0.8 to 1.9 N/m with the mesh and the thickness.", "The moments are sizes, for each element's outermost atoms, however deep those lie. Each is within a sphere whose radius is about 0.4 of its atom's shortest bond, so a change in that bond at the face changes the value by that alone.", "The cut leaves half of one plane on each side, and a face that ends in a whole plane can have very different values.", "The cut breaks 21.1 Eu–Au (3.34 Å), 21.1 Eu–Si (3.29 Å) and 5.3 Si–Si (2.33 Å) bonds per nm², for the two new faces together.", "The slab is bare and stoichiometric. A learned potential (PET-OMat) chose its cut and starting positions, from which r²SCAN relaxed it. A reconstruction may have been missed, and no other thickness was tried.", "The values leave out spin–orbit coupling.", "The remaining notes are on the crystal's structure and ground state.", "r²SCAN puts Eu's filled 4f levels too high, which narrows the gap of a compound of divalent Eu or closes it, and its volume can be 5% too small.", "r²SCAN can choose the wrong magnetic order in a metal."], "values": {"surface_energy_J_per_m2": 1.42, "work_function_eV": 2.8, "tensile_surface_stress_averaged_over_directions_N_per_m": 0.3, "outer_atoms_move_out_from_slab_middle_A": {"Eu": -0.28}, "moment_within_spheres_of_topmost_atoms_μB": {"Eu": 6.84}, "their_moment_within_spheres_in_the_crystal_μB": {"Eu": 6.76}}, "structure": {"cell": {"a": 4.353, "c": 10.139}, "sites": [["Eu", "2a", 0, 0, 0], ["Au", "4d", 0, 0.5, 0.25], ["Si", "4e", 0, 0, 0.385]], "relaxed_in": "r²SCAN", "starting_structure": "a measured one from the Crystallography Open Database", "slab": {"atoms": 30, "thickness_A": 15.2, "surface_cell": {"a": 4.35, "b": 8.71, "gamma": 90.0}}}, "ground_state": {"method": "r²SCAN", "program": "dft", "energy_above_hull_meV_per_atom": 0, "magnetic_order": "antiferromagnetic"}, "notes_on_the_results": {"notes": ["Another cut of this face gives 1.32 J/m², as the mean of its two sides.", "Another cut of this face gives 1.27 J/m².", "The remaining notes are on the crystal's structure and ground state.", "Spin–orbit coupling takes the ground state's density of states at the Fermi level from 0.47 to 0.58 per eV per atom."]}, "run_times": {"this_property": ["The learned potential PET-OMat, first guess at the structure, which DFT may not use (10 atoms): 7 s on 4 vCPUs (AMD EPYC).", "The learned potential PET-OMat, screening and relaxations of candidate slabs, 3 runs (at most 96 atoms): from 39 s (1 face) to 3.0 min (12 faces) on 16 vCPUs (AMD EPYC), summing to 4.5 min.", "r²SCAN relaxation in a fixed cell, 6 runs (spin-polarised, cell with vacuum): from 55 s (30 atoms, 45 k-points, 4 steps) to 3.0 min (30 atoms, 45 k-points, 5 steps) on 16 vCPUs (AMD EPYC), summing to 12 min.", "r²SCAN single point, 10 runs (spin-polarised): from 38 s (10 atoms, 1,183 k-points) to 2.6 min (30 atoms, 91 k-points, cell with vacuum) on 16 vCPUs (AMD EPYC), summing to 18 min.", "Together these used 9.3 vCPU-hours.", "These runs were for 6 cuts of its faces together."]}}